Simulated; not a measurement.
{"formula": "Cs2Sb", "space_group": "Pnma", "property": "relaxed structure and ground state", "method": {"name": "HSEsol", "program": "dft", "in_general": "The crystal is relaxed with density functional theory in a plane-wave PAW code, using HSEsol, a hybrid of PBEsol with a quarter of exact exchange at short range, with spin. DFT starts from a learned potential's guess (PET-MAD or PET-OMat) where that lies near the starting structure, and from the starting structure too where the guess goes far. A few collinear magnetic orders are tried wherever a moment survives, and the relaxation keeps the starting symmetry unless such an order lowers it. All this is at 0 K, for perfectly ordered crystals, without zero-point energy, spin–orbit coupling, a Hubbard U or long-range dispersion forces. Here r²SCAN relaxes each crystal first and searches its magnetic orders. HSEsol then relaxes it again on a coarser k-mesh, and its energy is corrected to the usual mesh by the change that r²SCAN shows between the two. In HSE06, where we tested it, that leaves an error of about 2 meV per atom in an insulator, and up to 20 in a metal. Where both functionals give a crystal no moments and a gap of over 0.15 eV, and r²SCAN shows that the coarser mesh displaces its structure, that is corrected in the same way.", "caveats": ["HSEsol keeps HSE06's screening length, which HSE06's authors chose partly by its agreement with 13 solids' measured band gaps, and this crystal may have been among them."]}, "structure": {"cell": {"a": 16.124, "b": 6.34, "c": 11.005}, "sites": [["Cs", "4c", 0.015, 0.25, 0.161], ["Cs", "4c", 0.2113, 0.25, 0.8975], ["Cs", "4c", 0.2601, 0.25, 0.2311], ["Cs", "4c", 0.4432, 0.25, 0.9095], ["Sb", "4c", 0.1658, 0.25, 0.5539], ["Sb", "4c", 0.3432, 0.25, 0.583]], "relaxed_in": "HSEsol", "starting_structure": "a measured one from the Crystallography Open Database", "before_relaxation": {"space_group": "Pnma", "cell": {"a": 15.985, "b": 6.319, "c": 10.995}, "sites": [["Cs", "4c", 0.0065, 0.25, 0.1743], ["Cs", "4c", 0.2044, 0.25, 0.9059], ["Cs", "4c", 0.2561, 0.25, 0.2398], ["Cs", "4c", 0.4393, 0.25, 0.9136], ["Sb", "4c", 0.1618, 0.25, 0.5629], ["Sb", "4c", 0.3436, 0.25, 0.5916]]}}, "values": {"volume_Å3_per_atom": 46.87, "density_g_per_cm3": 4.58, "formation_energy_eV_per_atom": -0.508, "band_gap_eV": 0.78, "least_direct_gap_eV": 0.84, "magnetic_order": "none"}, "measured": ["Measured at an unlisted temperature: a = 15.985 Å, b = 6.319 Å and c = 10.995 Å (Hirschle and Röhr, Zeitschrift für anorganische und allgemeine Chemie 626, 1992, 2000; COD 1526333). The relaxed volume is 1.3% larger. In the measured cell, the relaxed fractional coordinates put every atom within 0.20 Å of its measured place."], "notes_on_the_results": {"notes": ["Relaxed Cs₂Sb: space group Pnma, 24 atoms in the primitive cell, 46.87 Å³ per atom, 4.58 g/cm³", "Neighbours: Cs1 has 3 Sb (1 at 3.86 and 2 at 4.00 Å) and 10 Cs at 4.03 to 4.88 Å. Cs2 has 7 Cs (4 at 3.69 to 3.75, 1 at 4.29 and 2 at 4.88 Å) and 6 Sb at 3.85 to 4.12 Å. Cs3 has 6 Cs at 3.69 to 4.61 Å and 6 Sb at 3.86 to 4.10 Å. Cs4 has 4 Sb (1 at 3.61, 1 at 3.94 and 2 at 3.96 Å) and 9 Cs at 3.74 to 4.96 Å. Sb1 has 1 Sb at 2.88 Å and 9 Cs at 3.61 to 4.12 Å. Sb2 has 1 Sb at 2.88 Å and 10 Cs at 3.86 to 4.10 Å.", "DFT ends in this structure both from the starting structure and from a learned potential's guess. Those two relaxations were in r²SCAN, from whose result HSEsol went on.", "Formation energy: −0.508 eV per atom, from bcc Cs (space group Im-3m) and rhombohedral Sb (space group R-3m).", "Magnetism: no moments.", "r²SCAN had relaxed the crystal to 49.53 Å³ per atom.", "Band gap (HSEsol): 0.78 eV, indirect, from a point near k = (0.35, 0.26, 0) to Γ. At their nearest, the two edges' k-points lie 0.30 Å⁻¹ apart. The least direct gap is 0.84 eV, at Γ. On this structure r²SCAN's gap is 0.60 eV, and its least direct gap is 0.66 eV. Here k is in the reciprocal axes of the conventional cell."]}, "run_times": {"this_calculation": ["r²SCAN single point, 3 runs (24 atoms): from 16 s (8 k-points) to 45 s (8 k-points, spin-polarised) on 4 vCPUs (AMD EPYC), summing to 1.7 min.", "r²SCAN single point (24 atoms, 48 k-points): 23 s on 16 vCPUs (AMD EPYC).", "r²SCAN relaxation, 3 runs (24 atoms): from 18 s (36 k-points, 2 steps) to 59 s (12 k-points, 5 steps) on 16 vCPUs, summing to 2.1 min.", "HSEsol relaxation (24 atoms, 8 k-points, 6 steps): 13 min on 32 vCPUs (AMD EPYC).", "r²SCAN single point with band energies, 3 runs (24 atoms, 24 k-points): from 22 s (bands at 20 k-points) to 47 s (bands at 55 k-points) on 16 vCPUs (AMD EPYC), summing to 96 s.", "HSEsol single point with band energies (24 atoms, 4 k-points, bands at 2 k-points): 1.9 min on 32 vCPUs (AMD EPYC).", "Together these used 9.2 vCPU-hours."]}}